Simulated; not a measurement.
{"formula": "Pd5Al2Si", "space_group": "Pbam", "property": "electric field gradients and quadrupole couplings", "method": {"name": "r²SCAN", "program": "our DFT code", "known_error": "In our tests on 74 crystals, 83 quadrupole couplings of various elements lay typically 10% from the measured ones, and within 25% four times in five, though small ones can be far off."}, "notes": ["The gradients are for atoms at rest. Vzz is the tensor's principal value of largest size. A coupling is the size of eQVzz/h, for the isotope's tabulated quadrupole moment Q (Stone, IAEA, INDC(NDS)-0833, 2021). A site's number counts its element's sites in the structure's order."], "caution": "Some of these results are doubtful; see the notes after them.", "values": {"sites": {"Pd1": {"Vzz_1e21_V_per_m2": -5.08, "asymmetry": 0.4, "isotope": "105Pd", "quadrupole_coupling_size_MHz": 81.1, "highest_NQR_line_MHz": 23.6}, "Pd2": {"Vzz_1e21_V_per_m2": -5.7, "asymmetry": 0.26, "isotope": "105Pd", "quadrupole_coupling_size_MHz": 91.0, "highest_NQR_line_MHz": 27.0}, "Pd3": {"Vzz_1e21_V_per_m2": 1.58, "asymmetry": 0.4, "isotope": "105Pd", "quadrupole_coupling_size_MHz": 25.2, "highest_NQR_line_MHz": 7.36}, "Al": {"Vzz_1e21_V_per_m2": 1.63, "asymmetry": 0.16, "Vzz_axis": "at 53° to its shortest bond (to Pd)", "isotope": "27Al", "quadrupole_coupling_size_MHz": 5.77, "highest_NQR_line_MHz": 1.72}, "Si": {"Vzz_1e21_V_per_m2": 2.73, "asymmetry": 0.64}}}, "structure": {"cell": {"a": 5.404, "b": 10.346, "c": 4.065}, "sites": [["Pd", "2a", 0, 0, 0], ["Pd", "4g", 0.1139, 0.2773, 0], ["Pd", "4h", 0.1766, 0.5995, 0.5], ["Al", "4h", 0.1379, 0.8519, 0.5], ["Si", "2c", 0, 0.5, 0]], "relaxed_in": "r²SCAN", "starting_structure": "a calculated one from the Alexandria database"}, "ground_state": {"method": "r²SCAN", "program": "our DFT code", "energy_above_hull_meV_per_atom": 30, "magnetic_order": "none"}, "notes_on_the_results": {"notes": ["By Löwdin's projections, Al's p orbital along the axis of Vzz holds 0.69 electrons, and the two across it 0.77 each on average. These counts move charge from anions to cations, so they compare only between sites with like neighbours, and to about 0.03 electron. In our tests an imbalance of under 0.2 electron followed the gradient poorly.", "The gradient at Pd1, Pd2 and Pd3 is what is left of large parts that cancel. In our repeats of gradients over 0.3 × 10²¹ V/m² that passed our other checks, our DFT code's and VASP's sizes differed by over a quarter at 3 of 36 sites of Pd and 12 of 55 of Pt.", "At Pd1, Pd2, Pd3 and Si, a coarser mesh of k-points may change the gradient by up to a quarter, or by 0.04 × 10²¹ V/m² where it is small."]}, "run_times": {"this_property": ["Our DFT code, r²SCAN single point with electric field gradients, 2 runs (16 atoms): 12 s (384 k-points) and 14 s (768 k-points) on 16 vCPUs (AMD EPYC).", "Our DFT code, r²SCAN single point (16 atoms, 384 k-points): 16 s on 16 vCPUs (AMD EPYC).", "Together these used 11 vCPU-minutes."]}}